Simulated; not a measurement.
{"formula": "K3Cu2CoF9", "space_group": "P4/mmm", "property": "relaxed structure and formation energy", "method": {"name": "r²SCAN+U (U = 2.3 eV on Co)", "program": "dft", "known_error": "On oxides and halides with a U in our tests, it missed measured formation enthalpies by 0.03 eV per atom and volumes by 1% on average. Its competing phases and elements may have used any of our builds. Put on one zero, their energies agreed within 0.13 meV per atom in nine of ten, but about one magnetic run in fifty ended in another state."}, "notes": ["A learned potential took the relaxation's first steps, and DFT finished it. No distortion of lower symmetry was looked for, except any that an order of spins or orbitals brings, so the crystal may be unstable against one.", "The hull is built from a list of measured and predicted phases of these elements, in the same method. Most of those were relaxed by a learned potential and then loosely by DFT, which in a few left the potential's cell as it was.", "The energies of the metals with a U, and of O₂, F₂ and Cl₂, each have a shift that is fitted to measured formation enthalpies.", "In our tests on fluorides of Cr and Co, the method favoured the metal's higher valence by about 0.2 eV per metal atom, which bears on the energy above the hull.", "The states at the Fermi level are averaged over about 0.1 eV.", "A label such as K1 counts that element's sites, in the structure's order.", "The formation energy is relative to bcc K, fcc Cu, Co's fitted energy and F₂'s fitted energy.", "Our list of phases has no other structure of this formula, so none was compared.", "r²SCAN+U can choose the wrong magnetic order, or give one to a crystal that really has none."], "caution": "Some of these results are doubtful; see the notes after them.", "structure": {"cell": {"a": 4.035, "c": 12.047}, "sites": [["K", "1a", 0, 0, 0], ["K", "2g", 0, 0, 0.3298], ["Cu", "2h", 0.5, 0.5, 0.165], ["Co", "1d", 0.5, 0.5, 0.5], ["F", "1c", 0.5, 0.5, 0], ["F", "2e", 0, 0.5, 0.5], ["F", "2h", 0.5, 0.5, 0.3311], ["F", "4i", 0, 0.5, 0.1653]], "relaxed_in": "r²SCAN+U (U = 2.3 eV on Co)", "before_relaxation": {"source": "a calculated one, made by putting other elements into a structure from the Materials Project or the Crystallography Open Database and relaxing it with the learned potential PET-OMat", "space_group": "P4/mmm", "cell": {"a": 4.093, "c": 12.285}, "sites": [["K", "1a", 0, 0, 0], ["K", "2g", 0, 0, 0.3292], ["Cu", "2h", 0.5, 0.5, 0.1649], ["Co", "1d", 0.5, 0.5, 0.5], ["F", "1c", 0.5, 0.5, 0], ["F", "2e", 0, 0.5, 0.5], ["F", "2h", 0.5, 0.5, 0.3323], ["F", "4i", 0, 0.5, 0.1651]]}}, "values": {"formation_energy_eV_per_atom": -2.482, "energy_above_hull_meV_per_atom": 18, "band_gap_eV": 0.0, "states_at_fermi_level_per_eV_per_atom": 0.15, "unenhanced_sommerfeld_coefficient_mJ_per_K2_per_mol_of_atoms": 0.36, "density_g_per_cm3": 4.02, "volume_Å3_per_atom": 13.07, "magnetic_order": "ferrimagnetic", "kind_of_order_is_decided_in_this_method": true, "net_moment_μB_per_formula_unit": 1.0, "dimensions_of_bonding": 3, "is_polar": false, "nearest_neighbours_Å": {"Cu–F": 1.99, "Co–F": 2.02, "K–F": 2.83}, "neighbours": {"K1 and K2": "12 F at 2.83 to 2.88 Å [KF₁₂ cuboctahedron]", "Cu": "6 F (1 at 1.99, 1 at 2.00 and 4 at 2.02 Å) [CuF₆ octahedron]", "Co": "6 F (4 at 2.02 and 2 at 2.04 Å) [CoF₆ octahedron]", "F1 and F4": "2 Cu at 1.99 to 2.02 Å (180° apart) and 4 K at 2.83 to 2.85 Å", "F2": "2 Co at 2.02 Å (180° apart) and 4 K at 2.88 Å", "F3": "1 Cu at 2.00 Å, 1 Co at 2.04 Å (Cu–F–Co 180°) and 4 K at 2.85 Å"}, "shortest_distances_of_other_pairs_Å": {"K–Cu": 3.48, "K–Co": 3.51, "K–K": 3.97, "Cu–Cu": 3.97}, "lowest_mixture_of_other_formulas": [{"formula": "KCuF3", "space_group": "I4/mcm", "share_of_atoms": 0.667, "formation_energy_eV_per_atom": -2.403, "structure_is_from": "the Materials Project"}, {"formula": "KCoF3", "space_group": "Pm-3m", "share_of_atoms": 0.333, "formation_energy_eV_per_atom": -2.694, "structure_is_from": "the Materials Project"}], "energy_above_that_mixture_meV_per_atom": 18}, "notes_on_the_results": {"notes": ["Through its 6 F, Cu shares corners with 5 Cu (Cu–F–Cu 180°) and 1 Co. Through its 6 F, Co shares corners with 2 Cu and 4 Co (Co–F–Co 180°). That count leaves out K.", "Occupations of the d shells' natural orbitals, out of 1 for each spin, with U = 2.3 eV on Co: Co, majority 1.00 × 4, 0.98 and minority 1.00 × 2, 0.09 × 2, 0.04.", "The electrons with a U may settle in several states, and this is the lowest that a search found in this cell. The orbitals with a U have less symmetry than the starting structure, and the atoms were free to follow.", "Its Fermi level lies about 1.0 eV below a gap of about 1.7 eV, with 2 holes between them for every 15 atoms.", "The crystal comes out as a metal with its U, which suits insulators: a U favours moments, and an order of charges or orbitals that would open a gap can be missed."]}, "run_times": {"relaxation_and_ground_state": ["The learned potential PET-OMat, first guess at the structure, which DFT may not use (15 atoms): 10 s on 4 vCPUs (AMD EPYC).", "r²SCAN+U single point (15 atoms, 50 k-points, spin-polarised): 43 s on 4 vCPUs (Intel Xeon).", "r²SCAN+U search for the lowest filling of the orbitals, 2 runs (15 atoms, 16 k-points, spin-polarised, light settings): 32 s to 3.7 min each on 4 vCPUs (Intel Xeon).", "r²SCAN+U single point, 7 runs (15 atoms): from 16 s (32 k-points, spin-polarised, light settings) to 48 s (50 k-points, spin-polarised) on 4 vCPUs (Intel Xeon), summing to 3.4 min.", "r²SCAN+U single point, 13 runs (spin-polarised, light settings): from 9 s (15 atoms, 128 k-points) to 64 s (30 atoms, 64 k-points) on 16 vCPUs, summing to 4.8 min.", "r²SCAN+U relaxation, 5 runs (15 atoms, spin-polarised): from 27 s (243 k-points, 6 steps) to 2.2 min (196 k-points, 7 steps) on 16 vCPUs, summing to 5.0 min.", "r²SCAN+U single point with band energies, 2 runs (15 atoms, 432 k-points, spin-polarised): 27 s (bands at 37 k-points) and 1.8 min (bands at 282 k-points) on 16 vCPUs (Intel Xeon).", "Together these used 3.8 vCPU-hours."]}}